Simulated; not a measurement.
{"formula": "Ca3Th2HfP6", "space_group": "C2/m", "property": "orbital make-up of the electronic states", "method": {"name": "r²SCAN, with Löwdin's projections of the states", "program": "our DFT code", "known_error": "In our tests on 61 crystals, our DFT code and VASP agreed within 0.05 eV on a centre and 1 point on a share nine times in ten, but another choice of orbitals often changes a share by 10 to 60% of itself, and typically moves a centre by 0.1 eV, or by 0.3 for an early metal's d and 0.7 for a metal's p."}, "notes": ["Our DFT code projects the states on free atoms' orbitals, made orthogonal by Löwdin's method, and our own script averages over energy, so counts and shares are approximate.", "A shell's centre is the mean energy of the middle 80% of its filled states, over all its element's atoms, and its marks are the means around their 10% and 90% points. Its count includes its share of the bonds, so a formally empty shell has one too.", "The shares of the highest filled and the lowest empty state are means over any states that are degenerate with them. Those within 0.3 eV can differ, since a flatter band nearby can outweigh that state.", "In reality the 5f states of Th are much changed by spin–orbit coupling and by correlation, which are left out, so their figures are only a rough guide.", "The rest of the states lies in shells that aren't named, such as most elements' outer s, or in no orbital, as between the atoms. Most metals' empty p shells aren't projected on, so their neighbours' counts and shares take in part of that weight.", "The empty d shell of Ca is projected on for the shares, and not for the counts.", "The d shells of Ca and Th are wide enough to take in part of the neighbours' states, so their weight in the filled states can be too high.", "The f shell of Th is empty in the free atom, so its count is mixed in from other states, and its weight in the filled states depends much on the projection.", "r²SCAN puts the empty f levels of Th too low, so their share of the lowest empty states can be too high.", "These states are calculated without spin–orbit coupling, which would split Hf 5d, Th 5f and Th 6d."], "caution": "The crystal's structure or ground state is in some doubt; see the notes after the results.", "structure": {"cell": {"a": 7.072, "b": 12.252, "c": 7.1, "beta": 109.48}, "sites": [["Ca", "2a", 0, 0, 0], ["Ca", "4g", 0, 0.3317, 0], ["Th", "4h", 0, 0.1663, 0.5], ["Hf", "2d", 0, 0.5, 0.5], ["P", "4i", 0.2626, 0, 0.7316], ["P", "8j", 0.2353, 0.3422, 0.7327]], "relaxed_in": "r²SCAN", "starting_structure": "a calculated one from the Alexandria database"}, "values": {"filled_shells": {"Th 6d": {"electrons_per_atom": 2.5, "centre_eV": null, "lower_mark_eV": null, "upper_mark_eV": -1.1}, "Th 5f": {"electrons_per_atom": 0.6, "centre_eV": -1.22, "lower_mark_eV": -4.6, "upper_mark_eV": -0.4}, "Hf 5d": {"electrons_per_atom": 2.6, "centre_eV": null, "lower_mark_eV": null, "upper_mark_eV": -1.3}, "P 3p": {"electrons_per_atom": 4.2, "centre_eV": -1.81, "lower_mark_eV": -3.2, "upper_mark_eV": -0.6}}, "shares_within_0.3_eV_of_the_valence_band_top_percent": {"P 3p": 74, "Th 5f": 16, "Ca 3d": 4, "Th 6d": 3, "Hf 5d": 1, "the rest": 2}, "shares_within_0.3_eV_of_the_conduction_band_bottom_percent": {"Th 6d": 35, "Ca 3d": 29, "Hf 5d": 17, "P 3p": 11, "Th 5f": 3, "the rest": 6}, "shares_of_the_highest_filled_state_percent": {"P 3p": 77, "Th 5f": 21, "the rest": 2}, "shares_of_the_lowest_empty_state_percent": {"Th 6d": 38, "Ca 3d": 32, "Hf 5d": 19, "P 3p": 6, "the rest": 5}}, "ground_state": {"method": "r²SCAN", "program": "our DFT code", "energy_above_hull_meV_per_atom": 31, "magnetic_order": "none"}, "notes_on_the_results": {"notes": ["Part of Th 6d lies far down, among the s bands, which pull its lower mark down to −9.3 eV, and can pull its centre too, which comes out at −3.10 eV, so neither is given as a value.", "Part of Hf 5d lies far down, among the s bands, which pull its lower mark down to −8.0 eV, and can pull its centre too, which comes out at −2.65 eV, so neither is given as a value.", "Energies are from the valence-band top, and states are counted down to −12 eV, or −17 for Th 6d, Hf 5d and P 3p. A shell may have gaps between its marks, so its centre is a mean and needn't be a level. Weight in a distant band can pull a mark far out, and the centre too.", "The remaining notes are on the crystal's structure and ground state.", "In r²SCAN, a gap as narrow as this crystal's is often half the real one, or less."]}, "run_times": {"this_property": ["Our DFT code, r²SCAN single point with density of states, 2 runs (12 atoms, 5×5×5 k-mesh, 900-point k-mesh for the density of states): 40 to 75 s each on 16 vCPUs (Intel Xeon).", "Of these, the runs added for the analysis of the shells (methods run: r²SCAN) used 20 vCPU-minutes.", "Of these, the runs added for the analysis of the band edges (methods run: r²SCAN) used 11 vCPU-minutes.", "A calculation may also rest on runs that weren't added for it."]}}